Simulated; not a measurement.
{"formula": "MnPSe3", "space_group": "R-3", "property": "relaxed structure and ground state", "method": {"name": "PBE+D3", "program": "dft", "in_general": "The crystal is relaxed with density functional theory in a plane-wave PAW code, using PBE+D3, with spin. That is PBE, a GGA functional, with the D3(BJ) correction for dispersion forces. DFT starts from a learned potential's guess (PET-MAD or PET-OMat) where that lies near the starting structure, and from the starting structure too where the guess goes far. A few collinear magnetic orders are tried wherever a moment survives, and the relaxation keeps the starting symmetry unless such an order lowers it. All this is at 0 K, for perfectly ordered crystals, without zero-point energy, spin–orbit coupling or a Hubbard U."}, "caution": "Some of these results are doubtful; see the notes after them.", "structure": {"cell": {"a": 6.285, "c": 19.427}, "sites": [["Mn", "6c", 0, 0, 0.1675], ["P", "6c", 0, 0, 0.4428], ["Se", "18f", -0.0078, 0.3283, 0.2533]], "relaxed_in": "PBE+D3", "starting_structure": "a calculated one from the Materials Project", "before_relaxation": {"space_group": "R-3", "cell": {"a": 6.4, "c": 20.716}, "sites": [["Mn", "6c", 0, 0, 0.1676], ["P", "6c", 0, 0, 0.4464], ["Se", "18f", 0.0017, 0.3378, 0.2488]]}}, "values": {"volume_Å3_per_atom": 22.15, "density_g_per_cm3": 4.84, "formation_energy_eV_per_atom": -0.295, "band_gap_eV": 0.75, "least_direct_gap_eV": 0.93, "magnetic_order": "antiferromagnetic", "net_spin_moment_μB_per_formula_unit": 0.0, "largest_atomic_spin_moment_μB": 4.12}, "notes_on_the_results": {"notes": ["Relaxed MnPSe₃: space group R-3, 10 atoms in the primitive cell, 22.15 Å³ per atom, 4.84 g/cm³", "Neighbours: Mn has 6 Se at 2.67 Å [MnSe₆ octahedron, angles 84 to 96°]. P has 3 Se at 2.21 Å and 1 P at 2.22 Å. Se has 1 P at 2.21 Å and 2 Mn at 2.67 Å. The shortest Mn–Mn distance is 3.63 Å.", "The strongest bonds, judged by their lengths, form layers, and the shortest contact between those is Se–Se at 3.73 Å.", "Formation energy: −0.295 eV per atom, from antiferromagnetic γ-Mn (space group I4/mmm, not its usual form), black P (space group Cmce; measured enthalpies usually start from red P or else from white P, which lies higher) and trigonal Se (space group P3_121).", "D3's coefficients for Mn aren't steady in this crystal. As its lengths go from 85% to 102%, their change moves D3's energy by 74 meV per atom, by the program s-dftd3. In our tests of HSE06+D3, crystals in which it moved by over 8 meV per atom typically came out 2% larger in volume than in r²SCAN+rVV10, and others 3% smaller. So this cell and its energy may be false.", "Magnetism: undecided, since the states that were compared may fill their orbitals differently. The results here are for the one that ends lowest, which is antiferromagnetic, with no net moment. Spins are opposed in all of the Mn–Mn pairs at 3.63 Å. The spins form alternating (101) layers, 1.8 to 3.5 Å apart. The moments within atomic spheres, whose radii are about 0.4 of each atom's shortest bond and so grow with it, are Mn ±4.12 μB.", "This is the lowest state found from 12 collinear starts. On the structure relaxed from parallel spins, rougher runs with fewer k-points give the states these energies in meV per Mn, by the share of Mn–Mn pairs that are opposed: this order (all at 3.62 Å and all at 6.51 Å), −84; all at 3.62 Å and none at 6.51 Å, −82; 1/3 at 3.62 Å and all at 6.51 Å, −48; 1/3 at 3.62 Å and none at 6.51 Å, −48; parallel, 0. With each relaxed and with the full k-points, this state lies 86 meV per Mn below parallel spins. The list leaves out further states, from −42 up. In the list, the state at 0 is a metal.", "The starting symmetry leaves electrons in a partly filled degenerate level, which this order's lower symmetry splits. Parallel spins weren't found with it split alike, so the difference between the two isn't a coupling of spins alone, and isn't counted as one.", "Band gap (PBE+D3): 0.75 eV, indirect, from a point near k = (0.28, −0.14, 0.17) to a point near k = (0.34, 0.3, 0.12). The least direct gap is 0.93 eV, at a point near k = (0.58, −0.25, 0.66). Here k is in the reciprocal axes of the conventional cell."], "on_the_method": {"caveats": ["D3's coefficients for Mn aren't steady in this crystal. As its lengths go from 85% to 102%, their change moves D3's energy by 74 meV per atom, by the program s-dftd3. In our tests of HSE06+D3, crystals in which it moved by over 8 meV per atom typically came out 2% larger in volume than in r²SCAN+rVV10, and others 3% smaller. So this cell and its energy may be false.", "D3's coefficients change steeply with this crystal's size, which may have given it a false cell, energy, modulus or magnetic order."]}}, "run_times": {"this_calculation": ["PBE+D3 single point, 9 runs (10 atoms, spin-polarised): from 6 s (50 k-points) to 16 s (196 k-points, light settings) on 4 vCPUs (AMD EPYC), summing to 95 s.", "PBE+D3 single point, 7 runs (spin-polarised): from 11 s to 15 s (both of those: 20 atoms, 100 k-points, light settings) on 16 vCPUs (AMD EPYC), summing to 90 s.", "PBE+D3 relaxation, 6 runs (10 atoms, spin-polarised): from 6 s (196 k-points, 2 steps) to 52 s (196 k-points, 9 steps) on 16 vCPUs (AMD EPYC), summing to 2.2 min.", "PBE+D3 single point with band energies, 3 runs (10 atoms, 196 k-points, spin-polarised): from 12 s (bands at 45 k-points) to 27 s (bands at 114 k-points) on 16 vCPUs (AMD EPYC), summing to 51 s.", "s-dftd3, D3 dispersion energies at several volumes (10 atoms): 2 s on 4 vCPUs (Intel Xeon).", "Together these used 79 vCPU-minutes."]}}